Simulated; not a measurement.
{"material": "amorphous Ti₀.₆Si₀.₄O₁.₇₁N₀.₁₉ on 4H-SiC", "family": "amorphous insulators on GaN and silicon carbide", "design": {"channel": "4H-SiC", "host": "Ti", "guest": "Si", "share": 0.4, "nitrogen": 0.1}, "what": "one periodic stack of amorphous Ti₀.₆Si₀.₄O₁.₇₁N₀.₁₉ and 4H-SiC(0001), with two interfaces", "formula": "Ti21C120H24N8O70Si134", "method": "Quenched from the melt with the learned potential PET-MAD, and partly relaxed in r²SCAN with the channel's inner planes held. The barriers use this stack's line-up, HSE06 edges for the channel, and dielectric-dependent PBE0 edges for the vibrating glass. The channel is two mirrored halves, whose backs are capped with hydrogen and face each other across a gap.", "check_against_measurements": {"summary": "Barriers for holes were compared with 18 photoemission values from three groups, mostly of simple oxides on GaN. A change of insulator within one group's values was 0.63 eV off, against 1.03 eV for predicting no change, but among the metal oxides alone it was hardly better than predicting no change. Barriers for electrons failed the same check (1.6 eV off, no better than no change), and oxynitrides, the interface's own dipole and the other properties are unchecked.", "properties": {"barrier for holes": {"bar": "missed, with an error in a change of 0.63 eV, where 0.5 was allowed and predicting no change gives 1.03", "least_change_taken_as_resolved": "0.65 eV"}}, "failed": {"barrier for electrons": "an error in a change of 1.63 eV, against a bar of 0.50 and 1.60 for predicting no change"}}, "known_limit": "Against 12 measured cases on GaN and SiC, ten of this method's conduction edges were within about 0.8 eV, as often high as low. MgO's was about 3 eV too low, and that of an oxide of Al and Ti 1.5 eV too high. So a change in the barrier for electrons between insulators was no better than predicting none.", "caveats": ["By our own rule, a cell is partly crystallised if its cations' strongest Bragg peak is over half a perfect crystal's. Glassy ones have 0.15 to 0.4 of it, and some lie between.", "The hybrid's gaps of these glasses can miss those of real films by about 2 eV either way. Silica's is 9.9 eV against a measured 8.9 (Afanas'ev and Stesmans, 2000), and MgO's barriers on GaN are 2.3 eV for holes and 0.1 for electrons, against a measured 1.2 and 2.8 (Supardan and colleagues, 2019)."], "quench_ps": 13.8, "partly_crystallised": false, "strongest_bragg_peak_of_the_cations": 0.217, "barriers_ev": {"electrons": 0.963, "holes": 1.136}, "r2scan_gap_at_one_k_point_ev": 0.606, "largest_force_left_ev_angstrom": 0.096, "structure_from_learned_potential": {"lattice_angstrom": [[9.228, 5.328, 0.0], [-9.228, 5.328, 0.0], [0.0, 0.0, 47.532]], "sites_fractional": [["Si", 0.9948, 0.5003, 0.5753], ["Si", 0.167, 0.8339, 0.5781], ["Si", 0.9946, 0.9992, 0.5775], ["Si", 0.1675, 0.3432, 0.5769], ["Si", 0.3382, 0.6752, 0.5761], ["Si", 0.335, 0.1681, 0.5786], ["Si", 0.5015, 0.505, 0.5773], ["Si", 0.6699, 0.8416, 0.5761], ["Si", 0.5042, 0.0054, 0.574], ["Si", 0.6637, 0.3315, 0.5785], ["Si", 0.836, 0.6735, 0.5794], ["Si", 0.8381, 0.17, 0.5752], ["C", 0.1663, 0.6677, 0.564], ["C", 0.3327, 0.0018, 0.5637], ["C", 0.1663, 0.1707, 0.5665], ["C", 0.335, 0.505, 0.5636], ["C", 0.5031, 0.8377, 0.5623], ["C", 0.4994, 0.3358, 0.5645], ["C", 0.6691, 0.6721, 0.5647], ["C", 0.8348, 0.0033, 0.5621], ["C", 0.672, 0.1724, 0.5628], ["C", 0.8291, 0.503, 0.5648], ["C", 0.002, 0.8367, 0.5644], ["C", 0.0014, 0.3371, 0.5625], ["Si", 0.1666, 0.667, 0.5238], ["Si", 0.3325, 0.0002, 0.5238], ["Si", 0.1667, 0.1673, 0.5246], ["Si", 0.3334, 0.5006, 0.5236], ["Si", 0.5006, 0.8338, 0.523], ["Si", 0.4999, 0.3336, 0.5243], ["Si", 0.6675, 0.6676, 0.5242], ["Si", 0.8334, 0.0002, 0.523], ["Si", 0.6679, 0.1682, 0.5233], ["Si", 0.8318, 0.5006, 0.5242], ["Si", 0.0002, 0.8338, 0.5242], ["Si", 0.0003, 0.3338, 0.5231], ["C", 0.1667, 0.5, 0.5104], ["C", 0.3333, 0.8333, 0.5104], ["C", 0.1667, 1.0, 0.5104], ["C", 0.3333, 0.3333, 0.5104], ["C", 0.5, 0.6667, 0.5104], ["C", 0.5, 0.1667, 0.5104], ["C", 0.6667, 0.5, 0.5104], ["C", 0.8333, 0.8333, 0.5104], ["C", 0.6667, 1.0, 0.5104], ["C", 0.8333, 0.3333, 0.5104], ["C", 0.0, 0.6667, 0.5104], ["C", 0.0, 0.1667, 0.5104], ["Si", 0.1667, 0.5, 0.4706], ["Si", 0.3333, 0.8333, 0.4706], ["Si", 0.1667, 1.0, 0.4706], ["Si", 0.3333, 0.3333, 0.4706], ["Si", 0.5, 0.6667, 0.4706], ["Si", 0.5, 0.1667, 0.4706], ["Si", 0.6667, 0.5, 0.4706], ["Si", 0.8333, 0.8333, 0.4706], ["Si", 0.6667, 1.0, 0.4706], ["Si", 0.8333, 0.3333, 0.4706], ["Si", 0.0, 0.6667, 0.4706], ["Si", 0.0, 0.1667, 0.4706], ["C", 0.1667, 0.6667, 0.4573], ["C", 0.3333, 0.0, 0.4573], ["C", 0.1667, 0.1667, 0.4573], ["C", 0.3333, 0.5, 0.4573], ["C", 0.5, 0.8333, 0.4573], ["C", 0.5, 0.3333, 0.4573], ["C", 0.6667, 0.6667, 0.4573], ["C", 0.8333, 0.0, 0.4573], ["C", 0.6667, 0.1667, 0.4573], ["C", 0.8333, 0.5, 0.4573], ["C", 0.0, 0.8333, 0.4573], ["C", 0.0, 0.3333, 0.4573], ["Si", 0.1667, 0.6667, 0.4176], ["Si", 0.3333, 0.0, 0.4176], ["Si", 0.1667, 0.1667, 0.4176], ["Si", 0.3333, 0.5, 0.4176], ["Si", 0.5, 0.8333, 0.4176], ["Si", 0.5, 0.3333, 0.4176], ["Si", 0.6667, 0.6667, 0.4176], ["Si", 0.8333, 0.0, 0.4176], ["Si", 0.6667, 0.1667, 0.4176], ["Si", 0.8333, 0.5, 0.4176], ["Si", 0.0, 0.8333, 0.4176], ["Si", 0.0, 0.3333, 0.4176], ["C", 1.0, 0.5, 0.4045], ["C", 0.1667, 0.8333, 0.4045], ["C", 0.0, 0.0, 0.4045], ["C", 0.1667, 0.3333, 0.4045], ["C", 0.3333, 0.6667, 0.4045], ["C", 0.3333, 0.1667, 0.4045], ["C", 0.5, 0.5, 0.4045], ["C", 0.6667, 0.8333, 0.4045], ["C", 0.5, 1.0, 0.4045], ["C", 0.6667, 0.3333, 0.4045], ["C", 0.8333, 0.6667, 0.4045], ["C", 0.8333, 0.1667, 0.4045], ["Si", 1.0, 0.5, 0.3647], ["Si", 0.1667, 0.8333, 0.3647], ["Si", 0.0, 0.0, 0.3647], ["Si", 0.1667, 0.3333, 0.3647], ["Si", 0.3333, 0.6667, 0.3647], ["Si", 0.3333, 0.1667, 0.3647], ["Si", 0.5, 0.5, 0.3647], ["Si", 0.6667, 0.8333, 0.3647], ["Si", 0.5, 1.0, 0.3647], ["Si", 0.6667, 0.3333, 0.3647], ["Si", 0.8333, 0.6667, 0.3647], ["Si", 0.8333, 0.1667, 0.3647], ["C", 0.1667, 0.6667, 0.3514], ["C", 0.3333, 0.0, 0.3514], ["C", 0.1667, 0.1667, 0.3514], ["C", 0.3333, 0.5, 0.3514], ["C", 0.5, 0.8333, 0.3514], ["C", 0.5, 0.3333, 0.3514], ["C", 0.6667, 0.6667, 0.3514], ["C", 0.8333, 0.0, 0.3514], ["C", 0.6667, 0.1667, 0.3514], ["C", 0.8333, 0.5, 0.3514], ["C", 0.0, 0.8333, 0.3514], ["C", 0.0, 0.3333, 0.3514], ["H", 0.1667, 0.6667, 0.3289], ["H", 0.3333, 0.0, 0.3289], ["H", 0.1667, 0.1667, 0.3289], ["H", 0.3333, 0.5, 0.3289], ["H", 0.5, 0.8333, 0.3289], ["H", 0.5, 0.3333, 0.3289], ["H", 0.6667, 0.6667, 0.3289], ["H", 0.8333, 0.0, 0.3289], ["H", 0.6667, 0.1667, 0.3289], ["H", 0.8333, 0.5, 0.3289], ["H", 0.0, 0.8333, 0.3289], ["H", 0.0, 0.3333, 0.3289], ["Si", 0.9999, 0.5063, 0.0006], ["Si", 0.1666, 0.8395, 0.999], ["Si", 0.9978, 0.9979, 0.0003], ["Si", 0.1578, 0.3312, 0.9989], ["Si", 0.329, 0.6696, 0.9993], ["Si", 0.3311, 0.1715, 0.0018], ["Si", 0.496, 0.5009, 0.9993], ["Si", 0.6652, 0.8359, 0.0072], ["Si", 0.4959, 0.0086, 0.9989], ["Si", 0.6647, 0.3369, 0.0006], ["Si", 0.8344, 0.6703, 0.0015], ["Si", 0.8249, 0.1687, 0.999], ["C", 0.1674, 0.6729, 0.0133], ["C", 0.331, 0.003, 0.0135], ["C", 0.1617, 0.1677, 0.0133], ["C", 0.3285, 0.5011, 0.0116], ["C", 0.4978, 0.8377, 0.0121], ["C", 0.4984, 0.3375, 0.0139], ["C", 0.6646, 0.6682, 0.0136], ["C", 0.8322, 0.0044, 0.0128], ["C", 0.6626, 0.1688, 0.0134], ["C", 0.832, 0.503, 0.0139], ["C", 0.9998, 0.8344, 0.014], ["C", 0.9935, 0.3337, 0.0125], ["Si", 0.1667, 0.6678, 0.0529], ["Si", 0.333, 0.0004, 0.053], ["Si", 0.1659, 0.1669, 0.053], ["Si", 0.3318, 0.4995, 0.0523], ["Si", 0.4989, 0.8341, 0.0533], ["Si", 0.4997, 0.334, 0.0532], ["Si", 0.6663, 0.6661, 0.0538], ["Si", 0.8339, 0.0016, 0.0535], ["Si", 0.6659, 0.1674, 0.0529], ["Si", 0.8335, 0.5004, 0.0533], ["Si", 0.001, 0.8334, 0.0533], ["Si", 0.9986, 0.3333, 0.0526], ["C", 0.1667, 0.5, 0.0661], ["C", 0.3333, 0.8333, 0.0661], ["C", 0.1667, 1.0, 0.0661], ["C", 0.3333, 0.3333, 0.0661], ["C", 0.5, 0.6667, 0.0661], ["C", 0.5, 0.1667, 0.0661], ["C", 0.6667, 0.5, 0.0661], ["C", 0.8333, 0.8333, 0.0661], ["C", 0.6667, 1.0, 0.0661], ["C", 0.8333, 0.3333, 0.0661], ["C", 0.0, 0.6667, 0.0661], ["C", 0.0, 0.1667, 0.0661], ["Si", 0.1667, 0.5, 0.1059], ["Si", 0.3333, 0.8333, 0.1059], ["Si", 0.1667, 1.0, 0.1059], ["Si", 0.3333, 0.3333, 0.1059], ["Si", 0.5, 0.6667, 0.1059], ["Si", 0.5, 0.1667, 0.1059], ["Si", 0.6667, 0.5, 0.1059], ["Si", 0.8333, 0.8333, 0.1059], ["Si", 0.6667, 1.0, 0.1059], ["Si", 0.8333, 0.3333, 0.1059], ["Si", 0.0, 0.6667, 0.1059], ["Si", 0.0, 0.1667, 0.1059], ["C", 0.1667, 0.6667, 0.1192], ["C", 0.3333, 0.0, 0.1192], ["C", 0.1667, 0.1667, 0.1192], ["C", 0.3333, 0.5, 0.1192], ["C", 0.5, 0.8333, 0.1192], ["C", 0.5, 0.3333, 0.1192], ["C", 0.6667, 0.6667, 0.1192], ["C", 0.8333, 0.0, 0.1192], ["C", 0.6667, 0.1667, 0.1192], ["C", 0.8333, 0.5, 0.1192], ["C", 0.0, 0.8333, 0.1192], ["C", 0.0, 0.3333, 0.1192], ["Si", 0.1667, 0.6667, 0.1589], ["Si", 0.3333, 0.0, 0.1589], ["Si", 0.1667, 0.1667, 0.1589], ["Si", 0.3333, 0.5, 0.1589], ["Si", 0.5, 0.8333, 0.1589], ["Si", 0.5, 0.3333, 0.1589], ["Si", 0.6667, 0.6667, 0.1589], ["Si", 0.8333, 0.0, 0.1589], ["Si", 0.6667, 0.1667, 0.1589], ["Si", 0.8333, 0.5, 0.1589], ["Si", 0.0, 0.8333, 0.1589], ["Si", 0.0, 0.3333, 0.1589], ["C", 1.0, 0.5, 0.172], ["C", 0.1667, 0.8333, 0.172], ["C", 0.0, 0.0, 0.172], ["C", 0.1667, 0.3333, 0.172], ["C", 0.3333, 0.6667, 0.172], ["C", 0.3333, 0.1667, 0.172], ["C", 0.5, 0.5, 0.172], ["C", 0.6667, 0.8333, 0.172], ["C", 0.5, 1.0, 0.172], ["C", 0.6667, 0.3333, 0.172], ["C", 0.8333, 0.6667, 0.172], ["C", 0.8333, 0.1667, 0.172], ["Si", 1.0, 0.5, 0.2119], ["Si", 0.1667, 0.8333, 0.2119], ["Si", 0.0, 0.0, 0.2119], ["Si", 0.1667, 0.3333, 0.2119], ["Si", 0.3333, 0.6667, 0.2119], ["Si", 0.3333, 0.1667, 0.2119], ["Si", 0.5, 0.5, 0.2119], ["Si", 0.6667, 0.8333, 0.2119], ["Si", 0.5, 1.0, 0.2119], ["Si", 0.6667, 0.3333, 0.2119], ["Si", 0.8333, 0.6667, 0.2119], ["Si", 0.8333, 0.1667, 0.2119], ["C", 0.1667, 0.6667, 0.2252], ["C", 0.3333, 0.0, 0.2252], ["C", 0.1667, 0.1667, 0.2252], ["C", 0.3333, 0.5, 0.2252], ["C", 0.5, 0.8333, 0.2252], ["C", 0.5, 0.3333, 0.2252], ["C", 0.6667, 0.6667, 0.2252], ["C", 0.8333, 0.0, 0.2252], ["C", 0.6667, 0.1667, 0.2252], ["C", 0.8333, 0.5, 0.2252], ["C", 0.0, 0.8333, 0.2252], ["C", 0.0, 0.3333, 0.2252], ["H", 0.1667, 0.6667, 0.2477], ["H", 0.3333, 0.0, 0.2477], ["H", 0.1667, 0.1667, 0.2477], ["H", 0.3333, 0.5, 0.2477], ["H", 0.5, 0.8333, 0.2477], ["H", 0.5, 0.3333, 0.2477], ["H", 0.6667, 0.6667, 0.2477], ["H", 0.8333, 0.0, 0.2477], ["H", 0.6667, 0.1667, 0.2477], ["H", 0.8333, 0.5, 0.2477], ["H", 0.0, 0.8333, 0.2477], ["H", 0.0, 0.3333, 0.2477], ["Ti", 0.0947, 0.6079, 0.9325], ["O", 0.3074, 0.7654, 0.7905], ["O", 0.6412, 0.3001, 0.6124], ["O", 0.1573, 0.5611, 0.6502], ["Ti", 0.5338, 0.1359, 0.8864], ["O", 0.4938, 0.5149, 0.6116], ["O", 0.4645, 0.1864, 0.7254], ["O", 0.2161, 0.7485, 0.6913], ["Ti", 0.3144, 0.0715, 0.9371], ["Ti", 0.1976, 0.7927, 0.6504], ["Ti", 0.6669, 0.4984, 0.9472], ["O", 0.2745, 0.7161, 0.911], ["O", 0.0166, 0.7527, 0.8141], ["Si", 0.6998, 0.7218, 0.6995], ["Si", 0.4178, 0.295, 0.7416], ["O", 0.9915, 0.6857, 0.9222], ["N", 0.3559, 0.2469, 0.7749], ["O", 0.2859, 0.3815, 0.9143], ["Ti", 0.4889, 0.15, 0.6335], ["O", 0.3184, 0.4545, 0.8097], ["O", 0.5239, 0.2179, 0.669], ["O", 0.7979, 0.1506, 0.9645], ["O", 0.9572, 0.1655, 0.7099], ["O", 0.3754, 0.9684, 0.914], ["Si", 0.0491, 0.41, 0.6295], ["O", 0.4783, 0.436, 0.8727], ["O", 0.8642, 0.8515, 0.9145], ["O", 0.5201, 0.3868, 0.8221], ["O", 0.0409, 0.4368, 0.9165], ["O", 0.3276, 0.1759, 0.9676], ["O", 0.4934, 0.9625, 0.8698], ["O", 0.9748, 0.1511, 0.9089], ["Ti", 0.9713, 0.8295, 0.941], ["O", 0.8655, 0.1704, 0.61], ["O", 0.1347, 0.3174, 0.9651], ["O", 0.564, 0.4529, 0.7468], ["O", 0.5169, 0.0133, 0.6079], ["N", 0.0586, 0.545, 0.7896], ["O", 0.6956, 0.3972, 0.7063], ["Ti", 0.1407, 0.7592, 0.7827], ["O", 0.2382, 0.4792, 0.7564], ["Ti", 0.3468, 0.4645, 0.6994], ["Si", 0.5886, 0.2249, 0.7008], ["Si", 0.0628, 0.4671, 0.6796], ["N", 0.2905, 0.3098, 0.7221], ["O", 0.4133, 0.2207, 0.9098], ["O", 0.7321, 0.8837, 0.7067], ["Ti", 0.2953, 0.8585, 0.8775], ["O", 0.6117, 0.2915, 0.8642], ["O", 0.1682, 0.8547, 0.9642], ["O", 0.1168, 0.7314, 0.8649], ["Ti", 0.7959, 0.061, 0.6907], ["O", 0.1549, 0.9451, 0.775], ["N", 0.3876, 0.9387, 0.6525], ["Si", 0.6565, 0.0803, 0.9435], ["O", 0.4786, 0.7122, 0.6568], ["O", 0.9658, 0.3596, 0.7446], ["O", 0.9601, 0.5244, 0.6913], ["Ti", 0.0499, 0.7143, 0.7027], ["O", 0.1655, 0.3788, 0.6124], ["Si", 0.1835, 0.1051, 0.7815], ["Ti", 0.2448, 0.5586, 0.7885], ["O", 0.9741, 0.474, 0.6096], ["O", 0.1333, 0.9985, 0.9209], ["N", 0.0129, 0.9372, 0.8587], ["O", 0.3312, 0.6903, 0.965], ["O", 0.7965, 0.6698, 0.7199], ["O", 0.3608, 0.6952, 0.6104], ["Ti", 0.5087, 0.8789, 0.6378], ["O", 0.8462, 0.6907, 0.6135], ["O", 0.1667, 0.4588, 0.7026], ["O", 0.5326, 0.6083, 0.7061], ["O", 0.9791, 0.9695, 0.9671], ["N", 0.0463, 0.8169, 0.6675], ["O", 0.6744, 0.501, 0.9133], ["Ti", 0.9565, 0.7326, 0.8478], ["O", 0.8287, 0.6717, 0.9667], ["O", 0.5143, 0.511, 0.9656], ["O", 0.0771, 0.1558, 0.7656], ["O", 0.346, 0.1599, 0.6132], ["Si", 0.1838, 0.0748, 0.8492], ["O", 0.6692, 0.3441, 0.9666], ["Ti", 0.999, 0.0052, 0.8947], ["O", 0.3296, 0.4165, 0.662], ["Si", 0.9738, 0.5018, 0.7579], ["O", 0.2087, 0.1958, 0.8747], ["N", 0.492, 0.0187, 0.9626], ["O", 0.6637, 0.1706, 0.9157], ["Si", 0.3533, 0.3177, 0.892], ["O", 0.9571, 0.9847, 0.6116], ["Si", 0.7183, 0.5017, 0.7326], ["Ti", 0.904, 0.8181, 0.645], ["O", 0.6114, 0.9117, 0.9335], ["O", 0.8135, 0.4858, 0.7572], ["Si", 0.8208, 0.0195, 0.6285], ["O", 0.0677, 0.6745, 0.7434], ["O", 0.9718, 0.3224, 0.6587], ["O", 0.2987, 0.0245, 0.8626], ["O", 0.6743, 0.1344, 0.7024], ["Si", 0.6031, 0.434, 0.8521], ["Ti", 0.4174, 0.8335, 0.9372], ["Ti", 0.1016, 0.3144, 0.9267], ["O", 0.1628, 0.8192, 0.6122], ["Si", 0.3639, 0.3302, 0.8065], ["O", 0.6824, 0.8745, 0.6109], ["Ti", 0.3834, 0.5537, 0.6356], ["Ti", 0.0944, 0.2882, 0.7378], ["N", 0.216, 0.1571, 0.8181], ["O", 0.761, 0.579, 0.852], ["O", 0.8922, 0.9961, 0.6577], ["O", 0.6922, 0.0269, 0.6505], ["O", 0.0133, 0.527, 0.9671], ["O", 0.7497, 0.7123, 0.6676]]}, "structure_after_r2scan": {"lattice_angstrom": [[9.228, 5.328, 0.0], [-9.228, 5.328, 0.0], [0.0, 0.0, 47.532]], "sites_fractional": [["Si", 0.9962, 0.4943, 0.5759], ["Si", 0.1658, 0.8284, 0.5781], ["Si", 0.9967, 0.9969, 0.5766], ["Si", 0.1689, 0.3358, 0.5759], ["Si", 0.3371, 0.6707, 0.5768], ["Si", 0.3361, 0.1634, 0.5783], ["Si", 0.498, 0.4999, 0.578], ["Si", 0.67, 0.8365, 0.5751], ["Si", 0.5054, 0.0014, 0.574], ["Si", 0.6639, 0.3284, 0.578], ["Si", 0.8359, 0.6682, 0.5784], ["Si", 0.8395, 0.1667, 0.5749], ["C", 0.1657, 0.6631, 0.5641], ["C", 0.3335, 0.9971, 0.5637], ["C", 0.168, 0.1658, 0.5654], ["C", 0.3342, 0.5017, 0.5634], ["C", 0.5024, 0.8333, 0.5623], ["C", 0.4995, 0.333, 0.5645], ["C", 0.6676, 0.6665, 0.5646], ["C", 0.8351, 0.0003, 0.5618], ["C", 0.6728, 0.169, 0.5626], ["C", 0.8311, 0.4987, 0.5647], ["C", 0.002, 0.8334, 0.564], ["C", 0.0024, 0.3326, 0.5621], ["Si", 0.1664, 0.6659, 0.5241], ["Si", 0.3326, 0.9993, 0.524], ["Si", 0.1673, 0.1664, 0.5244], ["Si", 0.3334, 0.5004, 0.5238], ["Si", 0.5002, 0.8329, 0.5231], ["Si", 0.4998, 0.3333, 0.5244], ["Si", 0.6668, 0.6662, 0.5243], ["Si", 0.8335, 0.0, 0.5229], ["Si", 0.6683, 0.1677, 0.5233], ["Si", 0.8323, 0.4998, 0.5243], ["Si", 0.0004, 0.8332, 0.5242], ["Si", 0.0004, 0.3332, 0.523], ["C", 0.1667, 0.5, 0.5104], ["C", 0.3333, 0.8333, 0.5104], ["C", 0.1667, 1.0, 0.5104], ["C", 0.3333, 0.3333, 0.5104], ["C", 0.5, 0.6667, 0.5104], ["C", 0.5, 0.1667, 0.5104], ["C", 0.6667, 0.5, 0.5104], ["C", 0.8333, 0.8333, 0.5104], ["C", 0.6667, 1.0, 0.5104], ["C", 0.8333, 0.3333, 0.5104], ["C", 0.0, 0.6667, 0.5104], ["C", 0.0, 0.1667, 0.5104], ["Si", 0.1667, 0.5, 0.4706], ["Si", 0.3333, 0.8333, 0.4706], ["Si", 0.1667, 1.0, 0.4706], ["Si", 0.3333, 0.3333, 0.4706], ["Si", 0.5, 0.6667, 0.4706], ["Si", 0.5, 0.1667, 0.4706], ["Si", 0.6667, 0.5, 0.4706], ["Si", 0.8333, 0.8333, 0.4706], ["Si", 0.6667, 1.0, 0.4706], ["Si", 0.8333, 0.3333, 0.4706], ["Si", 0.0, 0.6667, 0.4706], ["Si", 0.0, 0.1667, 0.4706], ["C", 0.1667, 0.6667, 0.4573], ["C", 0.3333, 0.0, 0.4573], ["C", 0.1667, 0.1667, 0.4573], ["C", 0.3333, 0.5, 0.4573], ["C", 0.5, 0.8333, 0.4573], ["C", 0.5, 0.3333, 0.4573], ["C", 0.6667, 0.6667, 0.4573], ["C", 0.8333, 0.0, 0.4573], ["C", 0.6667, 0.1667, 0.4573], ["C", 0.8333, 0.5, 0.4573], ["C", 0.0, 0.8333, 0.4573], ["C", 0.0, 0.3333, 0.4573], ["Si", 0.1667, 0.6667, 0.4176], ["Si", 0.3333, 0.0, 0.4176], ["Si", 0.1667, 0.1667, 0.4176], ["Si", 0.3333, 0.5, 0.4176], ["Si", 0.5, 0.8333, 0.4176], ["Si", 0.5, 0.3333, 0.4176], ["Si", 0.6667, 0.6667, 0.4176], ["Si", 0.8333, 0.0, 0.4176], ["Si", 0.6667, 0.1667, 0.4176], ["Si", 0.8333, 0.5, 0.4176], ["Si", 0.0, 0.8333, 0.4176], ["Si", 0.0, 0.3333, 0.4176], ["C", 1.0, 0.5, 0.4045], ["C", 0.1667, 0.8333, 0.4045], ["C", 0.0, 0.0, 0.4045], ["C", 0.1667, 0.3333, 0.4045], ["C", 0.3333, 0.6667, 0.4045], ["C", 0.3333, 0.1667, 0.4045], ["C", 0.5, 0.5, 0.4045], ["C", 0.6667, 0.8333, 0.4045], ["C", 0.5, 1.0, 0.4045], ["C", 0.6667, 0.3333, 0.4045], ["C", 0.8333, 0.6667, 0.4045], ["C", 0.8333, 0.1667, 0.4045], ["Si", 1.0, 0.5, 0.3647], ["Si", 0.1667, 0.8333, 0.3647], ["Si", 0.0, 0.0, 0.3647], ["Si", 0.1667, 0.3333, 0.3647], ["Si", 0.3333, 0.6667, 0.3647], ["Si", 0.3333, 0.1667, 0.3647], ["Si", 0.5, 0.5, 0.3647], ["Si", 0.6667, 0.8333, 0.3647], ["Si", 0.5, 1.0, 0.3647], ["Si", 0.6667, 0.3333, 0.3647], ["Si", 0.8333, 0.6667, 0.3647], ["Si", 0.8333, 0.1667, 0.3647], ["C", 0.1667, 0.6667, 0.3514], ["C", 0.3333, 0.0, 0.3514], ["C", 0.1667, 0.1667, 0.3514], ["C", 0.3333, 0.5, 0.3514], ["C", 0.5, 0.8333, 0.3514], ["C", 0.5, 0.3333, 0.3514], ["C", 0.6667, 0.6667, 0.3514], ["C", 0.8333, 0.0, 0.3514], ["C", 0.6667, 0.1667, 0.3514], ["C", 0.8333, 0.5, 0.3514], ["C", 0.0, 0.8333, 0.3514], ["C", 0.0, 0.3333, 0.3514], ["H", 0.1667, 0.6667, 0.3289], ["H", 0.3333, 0.0, 0.3289], ["H", 0.1667, 0.1667, 0.3289], ["H", 0.3333, 0.5, 0.3289], ["H", 0.5, 0.8333, 0.3289], ["H", 0.5, 0.3333, 0.3289], ["H", 0.6667, 0.6667, 0.3289], ["H", 0.8333, 0.0, 0.3289], ["H", 0.6667, 0.1667, 0.3289], ["H", 0.8333, 0.5, 0.3289], ["H", 0.0, 0.8333, 0.3289], ["H", 0.0, 0.3333, 0.3289], ["Si", 0.9997, 0.5016, 0.0003], ["Si", 0.1685, 0.8378, 0.9994], ["Si", 0.999, 0.9945, 0.9991], ["Si", 0.16, 0.3282, 0.9981], ["Si", 0.3268, 0.6648, 0.9994], ["Si", 0.3325, 0.1689, 0.0007], ["Si", 0.4971, 0.4992, 0.999], ["Si", 0.6659, 0.8334, 0.0063], ["Si", 0.4972, 0.0056, 0.9986], ["Si", 0.6653, 0.3343, 0.0], ["Si", 0.8364, 0.6678, 0.0009], ["Si", 0.8271, 0.1664, 0.9991], ["C", 0.1662, 0.6694, 0.0134], ["C", 0.3332, 0.0019, 0.0134], ["C", 0.163, 0.1648, 0.0126], ["C", 0.3292, 0.4985, 0.0115], ["C", 0.4975, 0.8341, 0.0117], ["C", 0.4989, 0.3353, 0.0135], ["C", 0.6662, 0.6665, 0.0132], ["C", 0.8334, 0.0016, 0.0124], ["C", 0.664, 0.1669, 0.0132], ["C", 0.8324, 0.5002, 0.0136], ["C", 0.0006, 0.8323, 0.0138], ["C", 0.9958, 0.331, 0.0123], ["Si", 0.1662, 0.6671, 0.0528], ["Si", 0.3335, 0.0005, 0.0529], ["Si", 0.166, 0.1662, 0.0525], ["Si", 0.3317, 0.4988, 0.0521], ["Si", 0.499, 0.8336, 0.0532], ["Si", 0.4995, 0.3334, 0.0528], ["Si", 0.6666, 0.6661, 0.0536], ["Si", 0.8341, 0.0009, 0.0533], ["Si", 0.6659, 0.1671, 0.0527], ["Si", 0.8335, 0.5, 0.053], ["Si", 0.0009, 0.833, 0.0531], ["Si", 0.9989, 0.3327, 0.0524], ["C", 0.1667, 0.5, 0.0661], ["C", 0.3333, 0.8333, 0.0661], ["C", 0.1667, 1.0, 0.0661], ["C", 0.3333, 0.3333, 0.0661], ["C", 0.5, 0.6667, 0.0661], ["C", 0.5, 0.1667, 0.0661], ["C", 0.6667, 0.5, 0.0661], ["C", 0.8333, 0.8333, 0.0661], ["C", 0.6667, 1.0, 0.0661], ["C", 0.8333, 0.3333, 0.0661], ["C", 0.0, 0.6667, 0.0661], ["C", 0.0, 0.1667, 0.0661], ["Si", 0.1667, 0.5, 0.1059], ["Si", 0.3333, 0.8333, 0.1059], ["Si", 0.1667, 1.0, 0.1059], ["Si", 0.3333, 0.3333, 0.1059], ["Si", 0.5, 0.6667, 0.1059], ["Si", 0.5, 0.1667, 0.1059], ["Si", 0.6667, 0.5, 0.1059], ["Si", 0.8333, 0.8333, 0.1059], ["Si", 0.6667, 1.0, 0.1059], ["Si", 0.8333, 0.3333, 0.1059], ["Si", 0.0, 0.6667, 0.1059], ["Si", 0.0, 0.1667, 0.1059], ["C", 0.1667, 0.6667, 0.1192], ["C", 0.3333, 0.0, 0.1192], ["C", 0.1667, 0.1667, 0.1192], ["C", 0.3333, 0.5, 0.1192], ["C", 0.5, 0.8333, 0.1192], ["C", 0.5, 0.3333, 0.1192], ["C", 0.6667, 0.6667, 0.1192], ["C", 0.8333, 0.0, 0.1192], ["C", 0.6667, 0.1667, 0.1192], ["C", 0.8333, 0.5, 0.1192], ["C", 0.0, 0.8333, 0.1192], ["C", 0.0, 0.3333, 0.1192], ["Si", 0.1667, 0.6667, 0.1589], ["Si", 0.3333, 0.0, 0.1589], ["Si", 0.1667, 0.1667, 0.1589], ["Si", 0.3333, 0.5, 0.1589], ["Si", 0.5, 0.8333, 0.1589], ["Si", 0.5, 0.3333, 0.1589], ["Si", 0.6667, 0.6667, 0.1589], ["Si", 0.8333, 0.0, 0.1589], ["Si", 0.6667, 0.1667, 0.1589], ["Si", 0.8333, 0.5, 0.1589], ["Si", 0.0, 0.8333, 0.1589], ["Si", 0.0, 0.3333, 0.1589], ["C", 1.0, 0.5, 0.172], ["C", 0.1667, 0.8333, 0.172], ["C", 0.0, 0.0, 0.172], ["C", 0.1667, 0.3333, 0.172], ["C", 0.3333, 0.6667, 0.172], ["C", 0.3333, 0.1667, 0.172], ["C", 0.5, 0.5, 0.172], ["C", 0.6667, 0.8333, 0.172], ["C", 0.5, 1.0, 0.172], ["C", 0.6667, 0.3333, 0.172], ["C", 0.8333, 0.6667, 0.172], ["C", 0.8333, 0.1667, 0.172], ["Si", 1.0, 0.5, 0.2119], ["Si", 0.1667, 0.8333, 0.2119], ["Si", 0.0, 0.0, 0.2119], ["Si", 0.1667, 0.3333, 0.2119], ["Si", 0.3333, 0.6667, 0.2119], ["Si", 0.3333, 0.1667, 0.2119], ["Si", 0.5, 0.5, 0.2119], ["Si", 0.6667, 0.8333, 0.2119], ["Si", 0.5, 1.0, 0.2119], ["Si", 0.6667, 0.3333, 0.2119], ["Si", 0.8333, 0.6667, 0.2119], ["Si", 0.8333, 0.1667, 0.2119], ["C", 0.1667, 0.6667, 0.2252], ["C", 0.3333, 0.0, 0.2252], ["C", 0.1667, 0.1667, 0.2252], ["C", 0.3333, 0.5, 0.2252], ["C", 0.5, 0.8333, 0.2252], ["C", 0.5, 0.3333, 0.2252], ["C", 0.6667, 0.6667, 0.2252], ["C", 0.8333, 0.0, 0.2252], ["C", 0.6667, 0.1667, 0.2252], ["C", 0.8333, 0.5, 0.2252], ["C", 0.0, 0.8333, 0.2252], ["C", 0.0, 0.3333, 0.2252], ["H", 0.1667, 0.6667, 0.2477], ["H", 0.3333, 0.0, 0.2477], ["H", 0.1667, 0.1667, 0.2477], ["H", 0.3333, 0.5, 0.2477], ["H", 0.5, 0.8333, 0.2477], ["H", 0.5, 0.3333, 0.2477], ["H", 0.6667, 0.6667, 0.2477], ["H", 0.8333, 0.0, 0.2477], ["H", 0.6667, 0.1667, 0.2477], ["H", 0.8333, 0.5, 0.2477], ["H", 0.0, 0.8333, 0.2477], ["H", 0.0, 0.3333, 0.2477], ["Ti", 0.1118, 0.5883, 0.9337], ["O", 0.3408, 0.7424, 0.788], ["O", 0.6417, 0.2951, 0.6117], ["O", 0.1568, 0.5138, 0.6492], ["Ti", 0.5379, 0.1005, 0.8846], ["O", 0.4792, 0.5013, 0.6119], ["O", 0.4547, 0.1354, 0.7213], ["O", 0.229, 0.7114, 0.6884], ["Ti", 0.3312, 0.0553, 0.938], ["Ti", 0.2044, 0.767, 0.6486], ["Ti", 0.6687, 0.4967, 0.9474], ["O", 0.297, 0.6883, 0.9109], ["O", 0.0373, 0.7073, 0.8137], ["Si", 0.7086, 0.663, 0.7], ["Si", 0.4232, 0.2477, 0.7396], ["O", 0.0228, 0.6809, 0.9227], ["N", 0.3666, 0.193, 0.7727], ["O", 0.3011, 0.3585, 0.9112], ["Ti", 0.4928, 0.1404, 0.6322], ["O", 0.3438, 0.4167, 0.8009], ["O", 0.5449, 0.1948, 0.6682], ["O", 0.8032, 0.1479, 0.9646], ["O", 0.9474, 0.1011, 0.7076], ["O", 0.3759, 0.9371, 0.9143], ["Si", 0.025, 0.3566, 0.627], ["O", 0.4914, 0.3987, 0.8692], ["O", 0.8842, 0.8337, 0.9128], ["O", 0.5379, 0.3486, 0.819], ["O", 0.0589, 0.4221, 0.9156], ["O", 0.334, 0.1688, 0.9664], ["O", 0.5057, 0.9233, 0.8714], ["O", 0.9995, 0.1373, 0.9065], ["Ti", 0.9902, 0.8224, 0.941], ["O", 0.8762, 0.1692, 0.6104], ["O", 0.1457, 0.3148, 0.9642], ["O", 0.5778, 0.3962, 0.7456], ["O", 0.5267, 0.0108, 0.6079], ["N", 0.1035, 0.5126, 0.7866], ["O", 0.7172, 0.3297, 0.7093], ["Ti", 0.1665, 0.7213, 0.782], ["O", 0.325, 0.5319, 0.7458], ["Ti", 0.3472, 0.4516, 0.7088], ["Si", 0.5894, 0.1707, 0.6998], ["Si", 0.0621, 0.4215, 0.678], ["N", 0.2916, 0.2733, 0.7237], ["O", 0.4269, 0.1942, 0.9085], ["O", 0.735, 0.8241, 0.7065], ["Ti", 0.3073, 0.8193, 0.8786], ["O", 0.6239, 0.2519, 0.8615], ["O", 0.1767, 0.8556, 0.9649], ["O", 0.1339, 0.6939, 0.8646], ["Ti", 0.7768, 0.9936, 0.6898], ["O", 0.1672, 0.8975, 0.7739], ["N", 0.3866, 0.9216, 0.6507], ["Si", 0.662, 0.0692, 0.9441], ["O", 0.4842, 0.7053, 0.6568], ["O", 0.9968, 0.3144, 0.7468], ["O", 0.9695, 0.4913, 0.6899], ["Ti", 0.067, 0.6787, 0.7018], ["O", 0.1609, 0.3515, 0.6111], ["Si", 0.1943, 0.0567, 0.7803], ["Ti", 0.2959, 0.5457, 0.7816], ["O", 0.9757, 0.4563, 0.6098], ["O", 0.1511, 0.9857, 0.9204], ["N", 0.0358, 0.9014, 0.8581], ["O", 0.319, 0.6777, 0.9648], ["O", 0.8068, 0.6102, 0.7193], ["O", 0.3576, 0.6912, 0.6111], ["Ti", 0.5123, 0.8636, 0.6372], ["O", 0.845, 0.6782, 0.6125], ["O", 0.146, 0.391, 0.7021], ["O", 0.5432, 0.5517, 0.7065], ["O", 0.9851, 0.9649, 0.9657], ["N", 0.0521, 0.7813, 0.6678], ["O", 0.6727, 0.4945, 0.9134], ["Ti", 0.9743, 0.694, 0.847], ["O", 0.8362, 0.6668, 0.966], ["O", 0.516, 0.5111, 0.9652], ["O", 0.0827, 0.0951, 0.7631], ["O", 0.3468, 0.1502, 0.6127], ["Si", 0.2052, 0.0403, 0.8482], ["O", 0.668, 0.3394, 0.9659], ["Ti", 0.0192, 0.9847, 0.8926], ["O", 0.3434, 0.4208, 0.6673], ["Si", 0.001, 0.4609, 0.7572], ["O", 0.2248, 0.1642, 0.8727], ["N", 0.4954, 0.012, 0.9619], ["O", 0.6684, 0.1458, 0.9147], ["Si", 0.3679, 0.2888, 0.8901], ["O", 0.963, 0.9852, 0.6107], ["Si", 0.7356, 0.4442, 0.7332], ["Ti", 0.9051, 0.7809, 0.6462], ["O", 0.6229, 0.8982, 0.937], ["O", 0.8376, 0.4379, 0.7577], ["Si", 0.8276, 0.0008, 0.6282], ["O", 0.0864, 0.6314, 0.7425], ["O", 0.9607, 0.2795, 0.6576], ["O", 0.3225, 0.9951, 0.8625], ["O", 0.6519, 0.0589, 0.7019], ["Si", 0.6177, 0.3951, 0.8493], ["Ti", 0.4276, 0.817, 0.9373], ["Ti", 0.1196, 0.2978, 0.9252], ["O", 0.1564, 0.8076, 0.612], ["Si", 0.3814, 0.2868, 0.803], ["O", 0.685, 0.8683, 0.6097], ["Ti", 0.3691, 0.5318, 0.6391], ["Ti", 0.0811, 0.2106, 0.7335], ["N", 0.2331, 0.1174, 0.8165], ["O", 0.7766, 0.539, 0.8496], ["O", 0.8788, 0.9454, 0.657], ["O", 0.7041, 0.0112, 0.6504], ["O", 0.0109, 0.5118, 0.9666], ["O", 0.7546, 0.6587, 0.6676]]}, "definitions": "The barrier for holes is the channel's valence edge less the insulator's, and that for electrons is the insulator's conduction edge less the channel's. By our own rule, the glass's valence edge passes over one filled level for every 20 anions, which in oxides usually puts it 0.2 to 0.7 eV under the highest, and with nitrogen can put it further. Its conduction edge passes over up to as many empty levels that are spread over fewer than ten atoms.", "run_times": ["r²SCAN and HSE06 on the channel's crystal (8 atoms): 8 s on 16 vCPUs (Intel Xeon).", "melt, quench and vibrations of the glass with PET-MAD, 6 runs (110 atoms): 905 to 2,408 s each on 4 vCPUs (AMD EPYC, Intel Xeon).", "r²SCAN relaxation of the glass in the DFT code, 6 runs (110 atoms): 207 to 624 s each on 16 vCPUs (AMD EPYC, Intel Xeon).", "levels of the glass in the DFT code, once with HSE06 and twice with dielectric-dependent PBE0, 6 runs (110 atoms): 294 to 1,551 s each on 16 vCPUs (AMD EPYC, Intel Xeon).", "melt and quench of the insulator on the channel with PET-MAD, 10 runs (281 atoms): 583 to 1,686 s each on 16 vCPUs (AMD EPYC, Intel Xeon).", "r²SCAN relaxation of the stack in the DFT code, 10 runs (377 atoms): 145 to 398 s each on 16 vCPUs (AMD EPYC, Intel Xeon)."]}